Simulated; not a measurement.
{"step": "NiO(CH2CHCH2)* → NiO* + CH2CHCH2*", "face": "Ni(111)", "about": "Part of a network of reactions for the thermal atomic layer deposition of Ni on itself. The slab was cut from the crystal at rev-vdW-DF2's lattice (a = 3.497 Å), and is 6.1 Å thick, with its lowest 50% of atoms held. It's a magnet in rev-vdW-DF2, with up to 0.7 μB on an atom, and the learned potentials that proposed its structures take no spin. In rev-vdW-DF2's tests of this slab with Cl, CO and an adatom, a finer k-mesh than the energies' moved an energy of adsorption by up to 0.01 eV (0.8%), a wider cell (where the site was the same) by 0.007 eV (0.4%), and more held layers by 0.01 eV (0.6%), where the percentages are of those energies' mean size. r²SCAN+rVV10 makes the clean slab a stronger magnet than rev-vdW-DF2 does (0.81 μB an atom against 0.65), and can stand apart on it: counted from CH₄ and H₂, it puts a C atom 0.48 eV higher, against at most 0.13 on the pure metals without spin.", "method": "Plane-wave PAW DFT in our DFT code. rev-vdW-DF2 made the structures and vibrations, from starts that learned potentials proposed, and r²SCAN+rVV10, optB88-vdW and RPBE are single points on those structures. optB88-vdW is close kin to rev-vdW-DF2, so their agreement shows little, and RPBE has no dispersion, so it binds large fragments too weakly. A star marks what is adsorbed. Each fragment is alone in its cell on a clean face, where a film that grows is crowded and rough. Energies are electronic, with no zero-point energy unless they say so. The slab is Ni64, with its lowest 32 atoms held, in a cell of 0.85 nm² by 22.5 Å, with a dipole correction. Its k-mesh is 2×2 shifted for structures and 3×3 shifted for energies, which are extrapolated from a Gaussian smearing of 0.2 eV. Each energy had a search for lower electronic states. rev-vdW-DF2's also tested for a magnet, and the other methods have spin only where it found one. Wavenumbers are with the slab held still, so by the reduced mass the stretch of a bond to one of its atoms is too low, by up to about half where that atom is much the lighter. Reactants and products are each at their lowest found, and apart, from runs that aren't among those timed here. Atoms count as bonded within 1.22 times the sum of their covalent radii plus 0.1 Å, and hollows of different stacking aren't told apart.", "search": "The learned potential PET-MAD began 32 scans, and refined the lowest, which it also tried at 24 other places. Another learned potential climbed from 32 copies of the lowest tops. DFT tried 4 of the lowest paths, and a lower one may exist. Moves between sites and conformers are taken to be faster than the step. One calculator jumped between all these structures, which is the likely cause of any warning on its trajectory's energy.", "known_errors": ["Against 15 barriers of small molecules on Ru, Rh, Ir and NiAl, derived from measurements (three are those of functionals that match molecular beams, one of them RPBE), the mean absolute error was 0.41 eV (46% of the mean size) in rev-vdW-DF2, 0.50 (55%) in r²SCAN+rVV10, 0.35 (39%) in optB88-vdW and 0.16 (18%) in RPBE. On average rev-vdW-DF2 put the 7 from the gas 0.56 eV (77%) too low, the 5 splittings on the surface 0.29 eV (31%) too low and the 3 recombinations 0.28 eV (22%) too high. In rev-vdW-DF2, 29 differences between them of over 0.2 eV (0.87 on average) were 58% off, and 86% had the right sign. So rev-vdW-DF2 missed our pass mark (0.2 eV and 25%, with differences under 50% off and 85% right in sign). RPBE met it. Trends between faces are barely tested. No measured case had a halogen, a precursor or a large ligand, or was on Mo or a silicide.", "In all 26 whole reactions that were checked against tabulated enthalpies (of metal halides, carbonyls and RuO₄), all four methods put the way from the gaseous precursor to the film too far uphill, by a mean 1.6 to 1.9 eV a molecule (47% to 57% of the mean size). Their spread doesn't show this error, and how it's shared among the steps is unknown.", "A random 162 steps were searched again on PET-MAD alone, about three times as hard and from another seed. In rev-vdW-DF2 its top was over 0.1 eV lower (about 14% of a typical barrier) in 24, and that much higher in 11. Only 10 of the lower ones were converged saddles that lead to the products, and those were at most 0.5 eV lower.", "As a test of the program alone, VASP made r²SCAN+rVV10 single points on the same structures for 1099 steps of smaller fragments without spin. Its barriers differed from our DFT code's by a mean 0.004 eV (0.6% of their mean size), and by at most 0.03."], "outcome": "The top is a saddle that was converged on DFT's forces, with a negative curvature along its mode. DFT relaxations from its two sides gave the structures before and after it. Those could stop at 0.05 eV/Å, so either may be a shelf and no true minimum.", "top_above_the_reactants_eV": {"rev-vdW-DF2": 0.74, "r²SCAN+rVV10": 0.83, "optB88-vdW": 0.68, "RPBE": 0.79, "range": "0.15 eV, 20% of their mean size (0.15 eV without RPBE)"}, "reaction_energy_eV": {"rev-vdW-DF2": 0.48, "r²SCAN+rVV10": 0.44, "optB88-vdW": 0.54, "RPBE": 0.66, "range": "0.22 eV, 42% of their mean size (0.10 eV without RPBE)", "signs": "agree"}, "rates": {"about": "By transition-state theory, at kT/h over the highest in free energy of the top and the two sides, with no tunnelling, diffusion or count of equivalent paths. Where two fragments meet, a constant is per site, and is to be multiplied by both coverages. The adsorbate's atoms vibrate harmonically on a rigid slab, with imaginary modes and those under 50 cm⁻¹ raised to that, which understates the entropy of what is loosely bound.", "°C": [200, 300, 400], "forward": {"rev-vdW-DF2_zero_point_change_to_the_top_eV": -0.01, "rev-vdW-DF2_prefactor_over_the_top_at_300_°C_per_s": "1.6e+13", "log10_rate_constant_per_s": {"rev-vdW-DF2": [5.5, 6.9, 7.8], "r²SCAN+rVV10": [4.4, 6.0, 7.1], "optB88-vdW": [6.1, 7.4, 8.3], "RPBE": [4.9, 6.4, 7.4], "range": [1.7, 1.4, 1.2], "range_without_RPBE": [1.7, 1.4, 1.2]}}, "backward": {"rev-vdW-DF2_zero_point_change_to_the_top_eV": 0.04, "rev-vdW-DF2_prefactor_over_the_top_at_300_°C_per_s": "7.5e+12", "log10_rate_constant_per_s": {"rev-vdW-DF2": [9.8, 10.3, 10.7], "r²SCAN+rVV10": [8.3, 9.1, 9.7], "optB88-vdW": [11.1, 11.4, 11.6], "RPBE": [11.1, 11.4, 11.7], "range": [2.8, 2.3, 2.0], "range_without_RPBE": [2.8, 2.3, 1.9]}}}, "in_rev-vdW-DF2": {"apart": {"NiO(CH2CHCH2)*": "Ni to 3 Ni; C to 3 Ni; H to 1 Ni; O to 3 Ni", "NiO*": "Ni to 3 Ni; O to 3 Ni", "CH2CHCH2*": "C to 3 Ni (×2); C to 1 Ni"}, "along_the_path": {"before": {"eV_against_the_top_on_the_structures_mesh": -0.3, "parting_Ni1–C7_Å": 2.02, "bonded": "Ni to 3 Ni; C to 1 Ni (×3); O to 2 Ni"}, "top": {"eV_against_the_top_on_the_structures_mesh": 0.0, "parting_Ni1–C7_Å": 3.05, "bonded": "Ni to 4 Ni; C to 1 Ni (×3); O to 3 Ni"}, "after": {"eV_against_the_top_on_the_structures_mesh": -0.02, "parting_Ni1–C7_Å": 3.48, "bonded": "Ni to 4 Ni; C to 1 Ni (×3); O to 3 Ni"}}, "at_the_top": {"bonds_to_the_slab_Å": {"Ni1–Ni(s)": [2.26, 2.32, 2.68, 2.77], "C2–Ni(s)": [1.98], "C5–Ni(s)": [2.23], "C7–Ni(s)": [1.99], "O10–Ni(s)": [1.89, 1.91, 2.02]}, "own_bonds_Å": {"C2–C5": 1.44, "C5–C7": 1.43, "Ni1–O10": 1.86}, "bader_charge_e": -0.8, "bader_charges_e": {"Ni1": 0.35, "C2": -0.13, "C5": -0.11, "C7": -0.12, "O10": -0.93}, "work_function_eV": {"clean": 5.33, "with_it": 4.41}, "d_band_centre_of_the_bonded_atoms_when_clean_eV": -1.46, "moment_of_the_cell_μB": {"clean": 41.45, "with_it": 40.98}, "largest_move_of_a_slab_atom_Å": 0.22, "wavenumbers_cm-1": "50i 57 77 103 130 198 274 309 379 389 397 430 460 650 677 847 873 919 921 944 1152 1165 1319 1393 1419 2799 2900 2974 3055 3061", "structure_Å": "Ni1 0.00 0.00 1.79; C2 1.25 -4.21 2.11; H3 1.43 -5.23 2.47; H4 0.31 -3.77 2.49; C5 2.39 -3.34 2.04; H6 3.39 -3.81 2.15; C7 2.34 -1.91 2.20; H8 3.23 -1.38 2.54; H9 1.40 -1.51 2.63; O10 -1.20 1.34 1.33; Ni(s) 1.26 0.07 -0.08; Ni(s) -0.03 2.21 0.11; Ni(s) -0.11 -2.02 0.03; Ni(s) -1.42 0.03 -0.04; Ni(s) 1.15 -4.23 0.13; Ni(s) 2.40 -2.06 0.22; Ni(s) -2.56 2.19 0.09"}}, "run_times": ["a search for a fragment's poses with the learned potential PET-MAD (74 atoms): 564 s on 16 vCPUs (AMD EPYC).", "a search for a step's saddles with the learned potential PET-MAD (74 atoms): 1,542 s on 16 vCPUs (AMD EPYC).", "rev-vdW-DF2 search for a saddle and its ends in our DFT code, with the learned potential PET-MAD choosing the steps, 2 runs (74 atoms): 1,109 to 1,471 s each on 16 vCPUs (AMD EPYC).", "rev-vdW-DF2 relaxation of a slab in our DFT code (64 atoms): 78 s on 16 vCPUs (AMD EPYC).", "rev-vdW-DF2 single point on a slab in our DFT code, with a search for lower electronic states, 3 runs (64 to 74 atoms): 145 to 226 s each on 16 vCPUs (AMD EPYC, Intel Xeon).", "r²SCAN+rVV10 single point on a slab in our DFT code, with a search for lower electronic states, 2 runs (64 to 74 atoms): 550 to 603 s each on 16 vCPUs (AMD EPYC, Intel Xeon).", "optB88-vdW single point on a slab in our DFT code, with a search for lower electronic states, 2 runs (64 to 74 atoms): 158 to 429 s each on 16 vCPUs (AMD EPYC, Intel Xeon).", "RPBE single point on a slab in our DFT code, with a search for lower electronic states, 2 runs (64 to 74 atoms): 316 to 453 s each on 16 vCPUs (Intel Xeon).", "searches for saddles and their ends with a learned potential, and not DFT (74 atoms): 23 s on one shared H100.", "rev-vdW-DF2 force constants of an adsorbate by finite differences in our DFT code, 2 runs (74 atoms): 1,320 to 1,355 s each on 16 vCPUs (Intel Xeon)."]}